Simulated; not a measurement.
{"material": "amorphous Si₀.₇Nb₀.₃O₂.₁₅ on monolayer MoS₂", "family": "amorphous insulators on monolayer channels", "design": {"channel": "MoS2", "host": "Si", "guest": "Nb", "share": 0.3, "nitrogen": 0}, "what": "one periodic stack of amorphous Si₀.₇Nb₀.₃O₂.₁₅ and monolayer MoS₂, with two interfaces", "formula": "Mo12Nb12H8O90S24Si28", "method": "A stack is periodic, with one perfect trigonal prismatic sheet of 12 formula units between the two faces of a film of the insulator. The film was melted and quenched alone by the learned potential PET-MAD, with every mass set to 25 u, and four hydrogens on each face, which extra anions balance (two H₂O in an oxide). Restraints kept it within 21 Å, the anions apart, and each hydrogen on an anion near its face. That potential, with D3's dispersion, laid the sheet on the film and set the stack's height. Then r²SCAN+rVV10 relaxed its atoms for up to about eight steps at Γ, and r²SCAN at one other k-point lined up the sheet and the film's middle by the potentials at their atoms. The insulator's edges are medians over 6 cells of the glass alone, which PET-MAD quenched and r²SCAN relaxed. They are from PBE0 with 1/ε∞ of exact exchange, in one snapshot of PET-MAD's zero-point and 300 K vibrations. The sheet is cut from the 2H crystal, as r²SCAN+rVV10 relaxes that. Its edges are the free sheet's in HSE06, each moved as spin–orbit coupling moves r²SCAN's. The code is our DFT code, but for the crystal, the spin–orbit shifts and the glass's ε∞, which are VASP's.", "check_against_measurements": {"summary": "This method failed its check, against 20 barriers for holes by photoemission on MoS₂ and WS₂ of one or more layers. A change of insulator was 1.31 eV off (root mean square), where 0.5 was allowed and predicting no change gives 1.28. The values were 1.0 eV off, and the worst, one each of TiO₂ and ZnO, 2.5 eV. Three changes of channel on silica were 0.95 eV off, against 0.57. Six conduction edges by internal photoemission were from 0.4 eV too low to 1.4 eV too high. These figures are from before hydrogen was tethered to the anions in the melt. The channel's gap, which the barrier for electrons subtracts, is unchecked, as are the density, the permittivity and the bonds.", "properties": {}}, "caveats": ["The barriers rest on the dipoles of the film's faces, which the potential and the assumed amount of hydrogen set, and the standard errors leave that out. The potential feels no long-range field, and nothing keeps a film unpolarised. So a stack's barriers are for the film's middle, between faces whose own can differ by 2 eV. An insulator that is grown on a sheet may meet it quite differently, and its screening of the sheet's gap isn't included.", "A stack has a gap if r²SCAN gives it over 0.3 eV at its one k-point. The others are averaged in, and the mean is unsound if they are the majority.", "By our own rule, a cell is partly crystallised if its cations' strongest Bragg peak is over half a perfect crystal's. Glassy ones have 0.15 to 0.4 of it, and some lie between.", "The hybrid's gaps of these glasses can miss those of real films by about 2 eV either way. Silica's is 9.9 eV against a measured 8.9 (Afanas'ev and Stesmans, 2000).", "The quick quench leaves defects in some films, such as molecules of water, or silicon with under four anions."], "against_photoemission": "This very pair wasn't compared. In the check's SiO₂ on monolayer MoS₂, the insulator's conduction edge over the channel's valence edge is 1.41 eV above one group's measured value. In the check's SiO₂ on multilayer MoS₂, the insulator's conduction edge over the channel's valence edge is 0.97 eV above one group's measured value. This design may miss by another amount.", "this_stack": {"electron_barrier_ev": -0.026, "hole_barrier_ev": 5.492, "r2scan_gap_at_one_k_point_ev": 0.138}, "mean_of_all_stacks": {"electron_barrier_ev": 1.332, "hole_barrier_ev": 4.138, "percent_with_a_gap": 87.5}, "partly_crystallised": false, "strongest_bragg_peak_of_the_cations": 0.245, "closest_pair_across_without_hydrogen": {"atoms": "S–O", "angstrom": 2.77}, "hydrogens_on_no_anion": 0, "oxygens_with_two_or_more_hydrogens": 2, "silicons_with_under_four_anions": 0, "quench_ps": 13.8, "structure_from_learned_potential": {"lattice_angstrom": [[11.0, 0.0, 0.0], [-5.5, 9.526, 0.0], [0.0, 0.0, 28.831]], "sites_fractional": [["Mo", 0.1609, 0.6569, 0.0519], ["S", 0.8283, 0.324, 0.9979], ["S", 0.8267, 0.3236, 0.1059], ["Mo", 0.329, 0.9911, 0.0498], ["S", 0.9941, 0.6556, 0.9976], ["S", 0.9942, 0.6577, 0.1055], ["Mo", 0.1619, 0.157, 0.0516], ["S", 0.8271, 0.8231, 0.9973], ["S", 0.8267, 0.8217, 0.1051], ["Mo", 0.3289, 0.4906, 0.0525], ["S", 0.994, 0.1563, 0.9985], ["S", 0.9943, 0.157, 0.1056], ["Mo", 0.4945, 0.823, 0.0514], ["S", 0.1613, 0.4889, 0.9991], ["S", 0.161, 0.4908, 0.1062], ["Mo", 0.4951, 0.3242, 0.0514], ["S", 0.1604, 0.9909, 0.9967], ["S", 0.1647, 0.9901, 0.104], ["Mo", 0.6605, 0.6561, 0.0514], ["S", 0.3283, 0.3248, 0.9979], ["S", 0.3285, 0.3231, 0.1059], ["Mo", 0.8273, 0.989, 0.0519], ["S", 0.4937, 0.656, 0.998], ["S", 0.4958, 0.6585, 0.1059], ["Mo", 0.6613, 0.1572, 0.0515], ["S", 0.3274, 0.8215, 0.997], ["S", 0.3285, 0.8265, 0.1046], ["Mo", 0.8272, 0.4898, 0.0518], ["S", 0.4968, 0.1596, 0.9969], ["S", 0.4936, 0.1566, 0.1049], ["Mo", 0.9943, 0.8231, 0.0511], ["S", 0.6614, 0.4902, 0.9977], ["S", 0.6607, 0.4904, 0.1055], ["Mo", 0.9934, 0.3231, 0.0522], ["S", 0.6617, 0.9901, 0.9976], ["S", 0.6606, 0.9899, 0.1055], ["O", 0.7375, 0.8343, 0.4159], ["Si", 0.1528, 0.3278, 0.5975], ["Si", 0.7141, 0.4556, 0.3975], ["O", 0.5745, 0.3634, 0.7454], ["O", 0.015, 0.3005, 0.9071], ["O", 0.7775, 0.1239, 0.6903], ["O", 0.5817, 0.243, 0.2743], ["O", 0.4675, 0.3725, 0.573], ["Si", 0.6925, 0.1338, 0.8091], ["O", 0.5441, 0.0526, 0.4368], ["Nb", 0.9848, 0.7792, 0.5139], ["O", 0.3742, 0.112, 0.6022], ["O", 0.7765, 0.2539, 0.7705], ["Si", 0.8353, 0.2758, 0.7189], ["O", 0.1566, 0.1659, 0.2597], ["O", 0.8876, 0.047, 0.3565], ["O", 0.5536, 0.1375, 0.8246], ["O", 0.8799, 0.3754, 0.5225], ["O", 0.3015, 0.2035, 0.8061], ["Si", 0.6546, 0.8724, 0.2765], ["O", 0.3918, 0.3045, 0.3123], ["Si", 0.6124, 0.3321, 0.6951], ["Si", 0.69, 0.6986, 0.4487], ["Nb", 0.7133, 0.1785, 0.2584], ["O", 0.685, 0.5748, 0.4178], ["Nb", 0.094, 0.8772, 0.3297], ["O", 0.9376, 0.7989, 0.8565], ["Si", 0.5265, 0.2814, 0.3206], ["O", 0.1127, 0.9308, 0.476], ["O", 0.0035, 0.3533, 0.721], ["Si", 0.5431, 0.6889, 0.8465], ["O", 0.2947, 0.9939, 0.8729], ["O", 0.8776, 0.4959, 0.4027], ["Si", 0.6057, 0.7095, 0.6064], ["Nb", 0.2676, 0.7832, 0.7131], ["O", 0.8036, 0.7279, 0.4902], ["O", 0.9326, 0.0342, 0.8854], ["Nb", 0.1102, 0.1179, 0.7861], ["O", 0.5312, 0.8751, 0.5018], ["O", 0.3038, 0.6219, 0.2889], ["O", 0.8915, 0.2194, 0.2901], ["O", 0.9195, 0.2886, 0.3786], ["O", 0.347, 0.1198, 0.4337], ["O", 0.0008, 0.858, 0.2679], ["Si", 0.2211, 0.2114, 0.3119], ["O", 0.2804, 0.4836, 0.6089], ["O", 0.8005, 0.1553, 0.8498], ["Nb", 0.3526, 0.0594, 0.819], ["O", 0.0509, 0.4397, 0.452], ["O", 0.2842, 0.9292, 0.6737], ["O", 0.1254, 0.7685, 0.3702], ["O", 0.8524, 0.3937, 0.2332], ["O", 0.2155, 0.8368, 0.2908], ["O", 0.1026, 0.7105, 0.7416], ["O", 0.065, 0.2307, 0.8233], ["Nb", 0.7068, 0.0413, 0.6328], ["O", 0.2994, 0.1651, 0.5189], ["Si", 0.7446, 0.2755, 0.551], ["O", 0.7028, 0.3767, 0.5804], ["O", 0.1386, 0.5429, 0.3737], ["O", 0.2057, 0.5686, 0.8952], ["O", 0.6772, 0.8128, 0.3254], ["Si", 0.5164, 0.0098, 0.4911], ["O", 0.2924, 0.6134, 0.509], ["O", 0.619, 0.3155, 0.4285], ["O", 0.7152, 0.8788, 0.6184], ["O", 0.6558, 0.4212, 0.3446], ["O", 0.43, 0.7658, 0.7338], ["O", 0.3632, 0.9104, 0.7766], ["O", 0.0991, 0.6706, 0.8356], ["O", 0.2581, 0.6584, 0.6656], ["Nb", 0.6525, 0.4951, 0.7963], ["O", 0.1495, 0.9524, 0.788], ["Si", 0.4153, 0.0526, 0.6462], ["O", 0.9106, 0.8216, 0.356], ["O", 0.6968, 0.1352, 0.2008], ["O", 0.6137, 0.9928, 0.2861], ["Si", 0.4777, 0.8542, 0.7817], ["O", 0.7814, 0.1843, 0.5904], ["Si", 0.2766, 0.0456, 0.482], ["Si", 0.4638, 0.7067, 0.5099], ["O", 0.3552, 0.9658, 0.503], ["Si", 0.3763, 0.6442, 0.2382], ["O", 0.8009, 0.9495, 0.2472], ["Si", 0.5, 0.1593, 0.4128], ["Si", 0.3349, 0.5657, 0.6574], ["O", 0.0864, 0.3498, 0.5512], ["O", 0.8426, 0.6157, 0.7796], ["Si", 0.9574, 0.208, 0.339], ["Si", 0.868, 0.8978, 0.8512], ["O", 0.5603, 0.6008, 0.8039], ["Nb", 0.1695, 0.6576, 0.3189], ["O", 0.5907, 0.4207, 0.6553], ["Si", 0.9534, 0.1849, 0.8676], ["O", 0.0112, 0.9806, 0.1783], ["O", 0.0048, 0.557, 0.2932], ["O", 0.203, 0.2138, 0.5934], ["O", 0.4529, 0.759, 0.8266], ["O", 0.9977, 0.8486, 0.5679], ["O", 0.5058, 0.1671, 0.685], ["O", 0.4871, 0.1526, 0.3574], ["Si", 0.1113, 0.3121, 0.697], ["Nb", 0.0208, 0.7481, 0.8058], ["O", 0.0539, 0.6482, 0.5199], ["O", 0.6825, 0.6182, 0.5963], ["Nb", 0.0855, 0.4946, 0.5119], ["O", 0.1097, 0.1833, 0.7256], ["Si", 0.8024, 0.8783, 0.3635], ["Si", 0.3364, 0.2134, 0.5714], ["O", 0.5436, 0.7454, 0.2448], ["O", 0.3563, 0.5009, 0.2151], ["O", 0.4633, 0.594, 0.8904], ["O", 0.6177, 0.1475, 0.523], ["O", 0.1288, 0.2733, 0.3357], ["O", 0.7013, 0.8114, 0.8588], ["O", 0.6488, 0.4182, 0.848], ["O", 0.1898, 0.0706, 0.3412], ["Si", 0.9937, 0.4451, 0.3994], ["Nb", 0.9902, 0.998, 0.2367], ["O", 0.5391, 0.6539, 0.473], ["Si", 0.6156, 0.4485, 0.6001], ["O", 0.9206, 0.9659, 0.7986], ["O", 0.3094, 0.7125, 0.2034], ["O", 0.5042, 0.6546, 0.6522], ["O", 0.0528, 0.2705, 0.6439], ["O", 0.5161, 0.7016, 0.5621], ["O", 0.7726, 0.3598, 0.691], ["O", 0.6366, 0.9838, 0.7825], ["O", 0.2714, 0.4435, 0.6974], ["O", 0.5181, 0.9889, 0.6302], ["H", 0.9142, 0.4691, 0.2567], ["H", 0.8169, 0.4317, 0.2104], ["H", 0.2952, 0.785, 0.2165], ["H", 0.2636, 0.4206, 0.214], ["H", 0.178, 0.6103, 0.87], ["H", 0.3674, 0.5776, 0.8941], ["H", 0.2036, 0.6172, 0.9228], ["H", 0.0846, 0.3998, 0.9007]]}, "structure_after_r2scan": {"lattice_angstrom": [[11.0, 0.0, 0.0], [-5.5, 9.526, 0.0], [0.0, 0.0, 28.831]], "sites_fractional": [["Mo", 0.1892, 0.6428, 0.0513], ["S", 0.8551, 0.3095, 0.9973], ["S", 0.8553, 0.3097, 0.1054], ["Mo", 0.3562, 0.9763, 0.0499], ["S", 0.0224, 0.6423, 0.9969], ["S", 0.0225, 0.6436, 0.1053], ["Mo", 0.1889, 0.1425, 0.0512], ["S", 0.8551, 0.8093, 0.9966], ["S", 0.8546, 0.8078, 0.1047], ["Mo", 0.3562, 0.476, 0.0517], ["S", 0.022, 0.1424, 0.9973], ["S", 0.0219, 0.1428, 0.1053], ["Mo", 0.5225, 0.8093, 0.0511], ["S", 0.1894, 0.4749, 0.998], ["S", 0.1887, 0.476, 0.1057], ["Mo", 0.5222, 0.309, 0.051], ["S", 0.1885, 0.9767, 0.9963], ["S", 0.1913, 0.9757, 0.1042], ["Mo", 0.6886, 0.6422, 0.0509], ["S", 0.3556, 0.3096, 0.9971], ["S", 0.3557, 0.3086, 0.1056], ["Mo", 0.8554, 0.9756, 0.0512], ["S", 0.522, 0.6423, 0.9973], ["S", 0.5229, 0.6433, 0.1056], ["Mo", 0.6889, 0.1427, 0.0512], ["S", 0.3558, 0.8082, 0.9964], ["S", 0.3561, 0.8108, 0.1048], ["Mo", 0.8556, 0.4761, 0.0512], ["S", 0.5236, 0.1438, 0.9964], ["S", 0.5214, 0.1417, 0.105], ["Mo", 0.0225, 0.8098, 0.0507], ["S", 0.6889, 0.4757, 0.9969], ["S", 0.6888, 0.4757, 0.1053], ["Mo", 0.0215, 0.309, 0.0513], ["S", 0.6892, 0.9761, 0.9969], ["S", 0.6888, 0.9758, 0.1054], ["O", 0.7306, 0.8489, 0.415], ["Si", 0.1366, 0.3273, 0.5962], ["Si", 0.7184, 0.4702, 0.3964], ["O", 0.5532, 0.3547, 0.7456], ["O", 0.0002, 0.2953, 0.9056], ["O", 0.7592, 0.1213, 0.691], ["O", 0.5875, 0.2507, 0.2736], ["O", 0.4501, 0.3738, 0.5752], ["Si", 0.6727, 0.1286, 0.8091], ["O", 0.5423, 0.0632, 0.4366], ["Nb", 0.9866, 0.7879, 0.5066], ["O", 0.3585, 0.1103, 0.6007], ["O", 0.7592, 0.2504, 0.771], ["Si", 0.8185, 0.2737, 0.7194], ["O", 0.1612, 0.1619, 0.26], ["O", 0.8937, 0.0682, 0.3582], ["O", 0.5328, 0.1311, 0.8244], ["O", 0.8726, 0.3891, 0.5272], ["O", 0.2761, 0.1966, 0.8064], ["Si", 0.6681, 0.8834, 0.2734], ["O", 0.3982, 0.3137, 0.3113], ["Si", 0.5974, 0.3316, 0.695], ["Si", 0.6878, 0.7117, 0.4466], ["Nb", 0.7244, 0.1935, 0.2559], ["O", 0.686, 0.5884, 0.416], ["Nb", 0.1008, 0.893, 0.3352], ["O", 0.9215, 0.7955, 0.8557], ["Si", 0.5332, 0.2919, 0.3192], ["O", 0.1117, 0.9454, 0.4703], ["O", 0.9871, 0.3509, 0.7208], ["Si", 0.5215, 0.6838, 0.8458], ["O", 0.2688, 0.981, 0.87], ["O", 0.8824, 0.513, 0.4029], ["Si", 0.5891, 0.7096, 0.6051], ["Nb", 0.2487, 0.7817, 0.712], ["O", 0.8026, 0.7439, 0.4881], ["O", 0.9149, 0.0286, 0.8836], ["Nb", 0.088, 0.1117, 0.7842], ["O", 0.5164, 0.8774, 0.5009], ["O", 0.3391, 0.6595, 0.3014], ["O", 0.9021, 0.2247, 0.2851], ["O", 0.9278, 0.3155, 0.3702], ["O", 0.355, 0.143, 0.4341], ["O", 0.0017, 0.8554, 0.2749], ["Si", 0.2274, 0.2208, 0.3111], ["O", 0.2631, 0.4837, 0.6079], ["O", 0.7793, 0.1475, 0.8499], ["Nb", 0.3321, 0.0549, 0.8177], ["O", 0.0243, 0.4168, 0.4519], ["O", 0.2701, 0.9298, 0.6727], ["O", 0.1348, 0.7898, 0.3773], ["O", 0.8597, 0.418, 0.2408], ["O", 0.2296, 0.8563, 0.2983], ["O", 0.0827, 0.7092, 0.7395], ["O", 0.04, 0.2222, 0.8207], ["Nb", 0.6926, 0.0406, 0.6327], ["O", 0.287, 0.1727, 0.5183], ["Si", 0.7342, 0.2801, 0.5525], ["O", 0.6817, 0.3717, 0.5824], ["O", 0.154, 0.5704, 0.3849], ["O", 0.1841, 0.5663, 0.8971], ["O", 0.6931, 0.8313, 0.3237], ["Si", 0.5091, 0.0164, 0.4904], ["O", 0.2826, 0.6105, 0.5052], ["O", 0.6261, 0.3305, 0.4281], ["O", 0.7003, 0.8785, 0.6173], ["O", 0.6621, 0.4328, 0.3435], ["O", 0.4113, 0.7628, 0.7324], ["O", 0.3441, 0.9069, 0.7749], ["O", 0.0807, 0.6658, 0.8333], ["O", 0.2399, 0.6566, 0.6648], ["Nb", 0.6311, 0.4913, 0.7953], ["O", 0.1295, 0.9483, 0.7852], ["Si", 0.401, 0.0513, 0.6445], ["O", 0.92, 0.8433, 0.3633], ["O", 0.7128, 0.1592, 0.198], ["O", 0.627, 0.0046, 0.2813], ["Si", 0.4589, 0.8508, 0.7805], ["O", 0.769, 0.1874, 0.592], ["Si", 0.2737, 0.06, 0.4798], ["Si", 0.4535, 0.7088, 0.5075], ["O", 0.3497, 0.9787, 0.502], ["Si", 0.3824, 0.6481, 0.248], ["O", 0.8116, 0.9515, 0.2428], ["Si", 0.5051, 0.1751, 0.4125], ["Si", 0.3179, 0.5651, 0.6565], ["O", 0.0745, 0.3479, 0.5488], ["O", 0.8214, 0.6112, 0.7791], ["Si", 0.9666, 0.2241, 0.3351], ["Si", 0.8484, 0.8914, 0.8503], ["O", 0.5377, 0.5954, 0.8028], ["Nb", 0.1939, 0.6842, 0.3279], ["O", 0.5786, 0.4263, 0.6567], ["Si", 0.9339, 0.1791, 0.8669], ["O", 0.0307, 0.9587, 0.1808], ["O", 0.0347, 0.5692, 0.301], ["O", 0.1866, 0.2123, 0.5941], ["O", 0.4339, 0.7568, 0.8256], ["O", 0.0082, 0.8508, 0.562], ["O", 0.4942, 0.1679, 0.6823], ["O", 0.4935, 0.1652, 0.3573], ["Si", 0.0947, 0.311, 0.6959], ["Nb", 0.0012, 0.744, 0.8048], ["O", 0.0504, 0.6522, 0.5093], ["O", 0.6674, 0.6192, 0.596], ["Nb", 0.0748, 0.4936, 0.5088], ["O", 0.0912, 0.1792, 0.7233], ["Si", 0.8096, 0.8987, 0.3643], ["Si", 0.3206, 0.2142, 0.5714], ["O", 0.5508, 0.7501, 0.245], ["O", 0.3475, 0.4912, 0.2343], ["O", 0.44, 0.5879, 0.889], ["O", 0.6128, 0.152, 0.523], ["O", 0.1376, 0.2892, 0.3327], ["O", 0.6816, 0.8044, 0.8573], ["O", 0.6266, 0.4144, 0.8469], ["O", 0.1951, 0.0877, 0.3449], ["Si", 0.9967, 0.4596, 0.3986], ["Nb", 0.0003, 0.99, 0.2367], ["O", 0.5362, 0.6623, 0.4716], ["Si", 0.5997, 0.4497, 0.6012], ["O", 0.8998, 0.9573, 0.7972], ["O", 0.2968, 0.6929, 0.2123], ["O", 0.4872, 0.6548, 0.6509], ["O", 0.0359, 0.2726, 0.6427], ["O", 0.5011, 0.7018, 0.5605], ["O", 0.7582, 0.3606, 0.6921], ["O", 0.6178, 0.9807, 0.781], ["O", 0.2551, 0.4421, 0.6964], ["O", 0.5038, 0.9871, 0.6286], ["H", 0.9322, 0.4857, 0.2635], ["H", 0.827, 0.467, 0.2214], ["H", 0.2957, 0.7784, 0.2185], ["H", 0.2601, 0.4308, 0.219], ["H", 0.1568, 0.6117, 0.8732], ["H", 0.3465, 0.5756, 0.8949], ["H", 0.1782, 0.6062, 0.9264], ["H", 0.0688, 0.3958, 0.9009]]}, "definitions": "The barrier for holes is the channel's valence edge less the insulator's, and that for electrons is the insulator's conduction edge less the channel's. By our own rule, the glass's valence edge passes over one filled level for every 20 anions, which in oxides usually puts it 0.2 to 0.7 eV under the highest, and with nitrogen can put it further. Its conduction edge passes over up to as many empty levels that are spread over fewer than ten atoms.", "run_times": ["r²SCAN and HSE06 on the channel in our DFT code, 2 runs (3 to 12 atoms): 8 to 30 s each on 16 vCPUs (AMD EPYC, Intel Xeon).", "melt, quench and vibrations of the glass with PET-MAD, 6 runs (107 atoms): 1,964 to 2,079 s each on 4 vCPUs (AMD EPYC).", "r²SCAN relaxation of the glass in our DFT code, 6 runs (107 atoms): 195 to 845 s each on 16 vCPUs (AMD EPYC).", "levels of the glass in our DFT code, once with HSE06 and twice with dielectric-dependent PBE0, 6 runs (107 atoms): 280 to 565 s each on 16 vCPUs (AMD EPYC, Intel Xeon).", "melt and quench of the film with PET-MAD, 16 runs (138 atoms): 1,981 to 4,602 s each on 4 vCPUs (AMD EPYC).", "relaxation of the sheet on the film with PET-MAD and D3, 16 runs (174 atoms): 492 to 724 s each on 4 vCPUs (AMD EPYC).", "r²SCAN+rVV10 relaxation of the stack in our DFT code, 16 runs (174 atoms): 58 to 160 s each on 16 vCPUs (AMD EPYC)."]}